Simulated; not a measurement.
{"formula": "Sr2MnWO6", "space_group": "C2/m", "property": "magnetocrystalline anisotropy and orbital moments", "method": {"name": "r²SCAN with spin–orbit coupling, in the projected form, by second variation", "program": "dft", "known_error": "On insulators with first-row d³ or high-spin d⁵ ions in our tests, it missed the measured anisotropy by up to 0.35 meV per magnetic atom. On eight of those in the DFT code, second variation missed by up to 0.13 meV, which was half of that crystal's measured value, and gave the wrong sign for one with a tiny anisotropy. r²SCAN has no unique form for spins that can tilt. On 60 random magnets with small cells, in the DFT code but with older PAW data and coarser k-meshes, the spin–orbit part in its multicollinear form, which we trust less, differed from the projected form's by a median of 21%, and had the other sign for 6. In the projected form, second variation came within 10% of self-consistent runs for 56 of the 58 of those that had both."}, "notes": ["Spin–orbit coupling is added to the collinear state by second variation. In r²SCAN the spin moments within atomic spheres are Mn ±4.14 μB. This calculation leaves out the U, so its moments and gap differ from the ground state's. Without spin–orbit coupling, and on a rough k-mesh, the gap is about 1.5 eV.", "With so heavy an element, second variation can be a third off a self-consistent result.", "The anisotropy is for 0 K, and includes the dipolar energy. We haven't tested the orbital moments against measurements.", "The remaining notes are on the crystal's structure and ground state.", "In our tests on oxides of divalent Mn or Ni, the gap in r²SCAN with a U was mostly too narrow, by up to 1.8 eV.", "r²SCAN+U can choose the wrong magnetic order, or give one to a crystal that really has none."], "structure": {"cell": {"a": 9.806, "b": 5.662, "c": 5.727, "beta": 125.37}, "sites": [["Sr", "4i", 0.2498, 0, 0.7434], ["Mn", "2a", 0, 0, 0], ["W", "2d", 0, 0.5, 0.5], ["O", "4i", 0.2655, 0, 0.1947], ["O", "8j", 0.0382, 0.2618, 0.3047]], "relaxed_in": "r²SCAN+U (U = 1.7 eV on Mn and 3 eV on W)", "starting_structure": "a calculated one from the Alexandria database"}, "values": {"anisotropy_constant_MJ_per_m3": 0.015, "anisotropy_energy_meV_per_magnetic_atom": 0.012, "easy_axis": "[1 0.25 0.30]", "hard_axis": "[−0.12 1 −0.12]", "direction_is_clear_of_the_known_error": false, "orbital_moments_μB": {"spins along [1 0.25 0.30]": {"Mn": 0.008}, "spins along [0.26 0.06 1]": {"Mn": 0.008}}}, "ground_state": {"method": "r²SCAN+U", "program": "dft", "energy_above_hull_meV_per_atom": 0, "magnetic_order": "antiferromagnetic"}, "notes_on_the_results": {"notes": ["In the calculated order, spins are opposed in 2/3 of the Mn–Mn pairs at 5.66 Å and in half at 5.69 Å. The real crystal's pattern can be another.", "The easiest direction comes out as [1 0.25 0.30]. Spins along [0.26 0.06 1] cost 0.0118 meV per magnetic atom more, and along [−0.12 1 −0.12], the hardest, 0.0975. The barrier between the first two is K = 0.0146 MJ/m³, to within about 0.0001 from the k-points and their smearing. K is less than semilocal functionals usually miss by in an insulator, so which direction is easier isn't settled. The order has less symmetry than the crystal, and this is for the domain whose spins are reversed by the shortest step along [1 −1 0] and kept by that along [110].", "In meV per magnetic atom, the energy along [0.26 0.06 1] less that along [1 0.25 0.30] is made of +0.0181 from spin–orbit coupling in second variation and −0.0063 from the dipolar fields between the atoms (without a sample's shape). Half the change in each element's spin–orbit energy is Sr +0.0000, Mn +0.0021, W +0.0161, O +0.0003. That splits what two elements cause together equally between them, and would add up to the first part if second order were exact.", "Orbital moments are means over a site's atoms, projected on orthogonalised (Löwdin) atomic orbitals, in second variation, and positive where parallel to the atom's spin.", "The dipolar part is summed over the spin density of the run without spin–orbit coupling. It leaves out each atom's field on itself, taking an atom to be all the points that lie nearest to it. With touching spheres as the atoms, it would be −0.0045 meV per magnetic atom, in place of −0.0063.", "In its projected form, r²SCAN sees the spin density only along the direction that is being tested, so a tilt of the spins away from that direction has no exchange field.", "The finest k-mesh has 256 points, with a smearing of 0.05 eV. The directions are compared by their free energies at that smearing. The PAW data and the cutoff, of 594 eV, are the defaults of the DFT code."]}, "run_times": {"this_property": ["r²SCAN single point (20 atoms, 32 k-points, spin-polarised): 24 s on 4 vCPUs (Intel Xeon).", "NumPy and SciPy, dipolar sum over the spin density: 14 s on 4 vCPUs (Intel Xeon).", "r²SCAN single point with force-theorem magnetic anisotropy, continued from the converged state, 2 runs (20 atoms, 32 k-points, spin-polarised): 95 s and 4.3 min (256-point k-mesh for the non-self-consistent bands) on 4 vCPUs (Intel Xeon).", "Together these used 26 vCPU-minutes."]}}